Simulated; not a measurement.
{"formula": "Al2S3", "space_group": "Cc", "property": "relaxed structure and formation energy", "method": {"name": "r²SCAN", "program": "dft", "known_error": "On compounds other than oxides and halides in our tests, it missed measured formation enthalpies by 0.06 eV per atom and volumes by 1.6% on average. Its competing phases and elements may have used any of our builds. Put on one zero, their energies agreed within 0.13 meV per atom in nine of ten, but about one magnetic run in fifty ended in another state."}, "notes": ["A learned potential took the relaxation's first steps, and DFT finished it. No distortion of lower symmetry was looked for, except any that an order of spins or orbitals brings, so the crystal may be unstable against one.", "The hull is built from a list of measured and predicted phases of these elements, in the same method. Most of those were relaxed by a learned potential and then loosely by DFT, which in a few left the potential's cell as it was.", "A label such as Al1 counts that element's sites, in the structure's order.", "The formation energy is relative to fcc Al and orthorhombic S₈.", "The gap in r²SCAN is typically 20 to 30% too narrow, by our tests."], "structure": {"cell": {"a": 6.414, "b": 11.27, "c": 6.36, "beta": 108.66}, "sites": [["Al", "4a", 0, 0.0843, 0], ["Al", "4a", 0.0318, 0.2529, 0.5029], ["S", "4a", 0.1423, 0.4095, 0.3679], ["S", "4a", 0.1431, 0.0799, 0.3798], ["S", "4a", 0.1518, 0.2458, 0.8834]], "relaxed_in": "r²SCAN", "before_relaxation": {"source": "a calculated one from the Alexandria database", "space_group": "Cc", "cell": {"a": 6.457, "b": 11.371, "c": 6.387, "beta": 108.55}, "sites": [["Al", "4a", 0, 0.0846, 0], ["Al", "4a", 0.0331, 0.2521, 0.5031], ["S", "4a", 0.1429, 0.4087, 0.3676], ["S", "4a", 0.144, 0.0792, 0.3803], ["S", "4a", 0.1529, 0.2461, 0.8845]]}}, "values": {"formation_energy_eV_per_atom": -1.237, "energy_above_hull_meV_per_atom": 7, "cohesive_energy_eV_per_atom": 4.45, "band_gap_eV": 3.05, "gap_is_direct": true, "least_direct_gap_eV": 3.05, "density_g_per_cm3": 2.29, "volume_Å3_per_atom": 21.78, "magnetic_order": "none", "dimensions_of_bonding": 3, "is_polar": true, "nearest_neighbours_Å": {"Al–S": 2.18}, "neighbours": {"Al1": "4 S (1 at 2.18, 1 at 2.29 and 2 at 2.30 Å) [AlS₄ tetrahedron, angles 105 to 115°]", "Al2": "4 S at 2.18 to 2.31 Å [AlS₄ tetrahedron, angles 107 to 114°]", "S1": "2 Al at 2.18 Å (108° apart)", "S2": "3 Al (1 at 2.29 and 2 at 2.30 Å)", "S3": "3 Al (1 at 2.29, 1 at 2.30 and 1 at 2.31 Å)"}, "shortest_distances_of_other_pairs_Å": {"Al–Al": 3.52}, "lowest_mixture_of_other_formulas": [{"formula": "Al11S16", "space_group": "P-4m2", "share_of_atoms": 0.982, "formation_energy_eV_per_atom": -1.198, "structure_is_by_analogy": true}, {"formula": "S", "share_of_atoms": 0.018}], "energy_above_that_mixture_meV_per_atom": -61}, "measured": ["Measured on Al2S3 (P61): band gap 4.1 eV.", "Measured on Al2S3 (wurtzite): band gap 4.1 eV (298 K).", "Measured on Al2S3 (α, P61): band gap 4.1 eV (300 K).", "Measured on Al2S3 (P61): cohesive energy 4.59 eV per atom (heats of formation).", "Measured on Al2S3 (wurtzite): density 2550 kg/m³.", "Measured on Al2S3 (wurtzite, P63mc): density 2.55 g/cm³.", "Measured on Al2S3 (P61): formation enthalpy -724 kJ/mol, or -1.501 eV/atom (single crystal, 298 K).", "Measured on Al2S3 (P61): formation enthalpy -724 kJ/mol (single crystal, 298 K).", "Measured on Al2S3 (P61): formation enthalpy -172.9 kcal/mol, or -1.5 eV/atom (298 K, combustion microbomb calorimetry)."], "notes_on_the_results": {"notes": ["Through its 4 S, each Al shares corners with 7 Al (Al–S–Al 106 to 114°).", "The crystal lies 7 meV per atom above another structure of this formula, one from the Materials Project in space group I4_1/amd. That structure has a formation energy of −1.244 eV per atom and 18.6 Å³ per atom, and is listed with 40 atoms in its primitive cell. On its own mesh of k-points, that structure's gap is 2.1 eV in r²SCAN. The Materials Project or the COD lists a sample in that space group.", "No moments survive from a start with parallel spins.", "The band gap is direct, at the zone-boundary point k = (0, 1, 0). Here k is in the reciprocal axes of the conventional cell."]}, "run_times": {"relaxation_and_ground_state": ["The learned potential PET-MAD, first guess at the structure, which DFT may not use (10 atoms): 13 s on 4 vCPUs (AMD EPYC).", "r²SCAN single point, 2 runs (10 atoms): 11 s (36 k-points, spin-polarised) and 15 s (192 k-points) on 4 vCPUs (AMD EPYC).", "r²SCAN relaxation (10 atoms, 36 k-points, 4 steps): 11 s on 4 vCPUs (AMD EPYC).", "r²SCAN single point with band energies (10 atoms, 36 k-points, bands at 118 k-points): 8 s on 16 vCPUs (AMD EPYC).", "r²SCAN single point with band energies (10 atoms, 36 k-points, bands at 17 k-points): 9 s on 4 vCPUs (AMD EPYC).", "Together these used 6.1 vCPU-minutes."]}}